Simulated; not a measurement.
{"formula": "Ba2PuTcO6", "space_group": "Fm-3m", "property": "relaxed structure and formation energy", "method": {"name": "r²SCAN+U (U = 1 eV on Pu)", "program": "dft", "known_error": "On 18 oxides and halides of Np and Pu in our tests, each left out of the fit of its elements' energies, it missed measured formation enthalpies by 0.04 eV per atom on average, but, partly against estimated enthalpies, it put some halides 0.05 to 0.27 too low."}, "notes": ["A learned potential took the relaxation's first steps, and DFT finished it. No distortion of lower symmetry was looked for, except any that an order of spins or orbitals brings, so the crystal may be unstable against one.", "The values with spin–orbit coupling rest on a further run, with no atom moved and the spins started along c. All the others leave it out.", "The hull is built from a list of measured and predicted phases of these elements, in the same method. Most of those were relaxed by a learned potential and then loosely by DFT, which in a few left the potential's cell as it was.", "The energies of the metals with a U, and of O₂, F₂ and Cl₂, each have a shift that is fitted to measured formation enthalpies.", "The density takes Tc's mass number as 98.", "The density takes Pu's mass number as 244.", "The formation energy is relative to bcc Ba, Pu's fitted energy, hcp Tc and O₂'s fitted energy.", "Our list of phases has no other structure of this formula, so none was compared.", "The moments on plutonium are the spins alone, without the orbital moment, which opposes the spin and is usually as large or larger. The real moments on plutonium, and their order, may be quite different, or they may vanish.", "Its gap is called direct or indirect in the zone of the magnetic cell, which is twice as large as the crystal's primitive cell and folds its bands.", "The formation energy isn't corrected for spin–orbit coupling.", "r²SCAN+U can choose the wrong magnetic order, or give one to a crystal that really has none."], "caution": "Some of these results are doubtful; see the notes after them.", "structure": {"cell": {"a": 8.445}, "sites": [["Ba", "8c", 0.25, 0.25, 0.25], ["Pu", "4a", 0, 0, 0], ["Tc", "4b", 0.5, 0.5, 0.5], ["O", "24e", 0.2614, 0, 0]], "relaxed_in": "r²SCAN+U (U = 1 eV on Pu)", "before_relaxation": {"source": "a calculated one from the Alexandria database", "space_group": "Fm-3m", "cell": {"a": 8.473}, "sites": [["Ba", "8c", 0.25, 0.25, 0.25], ["Pu", "4a", 0, 0, 0], ["Tc", "4b", 0.5, 0.5, 0.5], ["O", "24e", 0.258, 0, 0]]}}, "values": {"formation_energy_eV_per_atom": -2.941, "energy_above_hull_meV_per_atom": 5, "band_gap_eV": 1.01, "gap_is_direct": false, "least_direct_gap_eV": 1.1, "density_g_per_cm3": 7.86, "volume_Å3_per_atom": 15.06, "magnetic_order": "antiferromagnetic", "kind_of_order_is_decided_in_this_method": true, "net_moment_μB_per_formula_unit": 0.0, "band_gap_with_spin_orbit_eV": 1.11, "dimensions_of_bonding": 3, "is_polar": false, "nearest_neighbours_Å": {"Tc–O": 2.02, "Pu–O": 2.21, "Ba–O": 2.99}, "neighbours": {"Ba": "12 O at 2.99 Å [BaO₁₂ cuboctahedron]", "Pu": "6 O at 2.21 Å [PuO₆ octahedron]", "Tc": "6 O at 2.02 Å [TcO₆ octahedron]", "O": "1 Tc at 2.02 Å, 1 Pu at 2.21 Å and 4 Ba at 2.99 Å"}, "shortest_distances_of_other_pairs_Å": {"Ba–Pu": 3.66, "Ba–Tc": 3.66}, "lowest_mixture_of_other_formulas": [{"formula": "Ba3Tc2O7", "space_group": "I4/mmm", "share_of_atoms": 0.6, "formation_energy_eV_per_atom": -2.598, "structure_is_from": "Alexandria"}, {"formula": "BaPuO3", "space_group": "Pnma", "share_of_atoms": 0.25, "formation_energy_eV_per_atom": -3.381, "structure_is_from": "the Materials Project"}, {"formula": "PuO2", "space_group": "Fm-3m", "share_of_atoms": 0.15, "formation_energy_eV_per_atom": -3.613, "structure_is_from": "the Materials Project"}], "energy_above_that_mixture_meV_per_atom": 5}, "notes_on_the_results": {"notes": ["Through its 12 O, Ba shares faces with 6 Ba, 4 Pu and 4 Tc, and corners with 12 Ba. Through its 6 O, Pu shares faces with 8 Ba, and corners with 6 Tc. Through its 6 O, Tc shares faces with 8 Ba, and corners with 6 Pu.", "Technetium and plutonium have no stable isotopes, so this crystal is radioactive.", "An order of the f orbitals strains the crystal by up to 0.4% and shifts atoms by up to 0.02 Å, which is averaged out in the structure that is given.", "Occupations of the f shells' natural orbitals, out of 1 for each spin, with U = 1 eV on Pu: Pu, majority 0.99 × 2, 0.98 × 2, 0.17, 0.16, 0.11 and minority 0.12 × 2, 0.11, 0.06 × 3, 0.00. These 5f orbitals are found without spin–orbit coupling, which would mix them, so the real states are combinations of them.", "The electrons with a U may settle in several states, and this is the lowest that a search found in this cell. The orbitals with a U have less symmetry than the starting structure, and the atoms were free to follow.", "The crystal has moments on Tc, which has no U, and in our tests on such compounds the gap in r²SCAN+U was typically a third of HSE06's."]}, "run_times": {"relaxation_and_ground_state": ["The learned potential PET-OMat, first guess at the structure, which DFT may not use (10 atoms): 13 s on 4 vCPUs (AMD EPYC).", "r²SCAN+U single point, 13 runs (spin-polarised): from 7 s (10 atoms, 50 k-points, light settings) to 4.2 min (40 atoms, 16 k-points, light settings) on 4 vCPUs, summing to 15 min.", "r²SCAN+U search for the lowest filling of the orbitals, 2 runs (spin-polarised, light settings): 36 s (20 atoms, 8 k-points) and 1.7 min (10 atoms, 16 k-points) on 4 vCPUs (Intel Xeon).", "r²SCAN+U relaxation, 2 runs (10 atoms, 4×4×4 k-mesh, spin-polarised): 83 s (7 steps) and 2.0 min (10 steps) on 4 vCPUs (Intel Xeon).", "r²SCAN+U relaxation, 5 runs (spin-polarised): from 19 s (10 atoms, 5×5×5 k-mesh, 4 steps) to 9.9 min (40 atoms, 32 k-points, 10 steps) on 16 vCPUs, summing to 16 min.", "r²SCAN+U single point with band energies, 4 runs (20 atoms, spin-polarised): from 25 s (24 k-points, bands at 13 k-points) to 82 s (140 k-points, bands at 59 k-points) on 16 vCPUs, summing to 3.0 min.", "r²SCAN+U+SOC single point with band energies, 2 runs (20 atoms, 24 k-points): 74 s (bands at 13 k-points) and 9.6 min (with a search for the band edges over many further k-points) on 16 vCPUs (AMD EPYC).", "Together these used 9.3 vCPU-hours."]}}